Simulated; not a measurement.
{"formula": "UZr2Se6", "space_group": "P-31m", "property": "altermagnetism and spin splitting", "method": {"name": "r²SCAN+rVV10", "program": "dft", "known_error": "Its classing of a given order agreed with a second analysis for all 137 antiferromagnets in our tests, so it is as sure as the calculated order and structure."}, "notes": ["These values belong to the calculated collinear order, which may well not be the real one, and another order would have others.", "The values leave out spin–orbit coupling.", "The remaining notes are on the crystal's structure and ground state.", "A partly filled 5f shell has several states in r²SCAN, and a calculation can end in one that is up to 0.1 eV per atom above the lowest, with another gap and another ranking of the magnetic orders.", "The moments on uranium are the spins alone, without the orbital moment, which opposes the spin and is usually as large or larger. The real moments on uranium, and their order, may be quite different, or they may vanish.", "r²SCAN puts the filled 5f levels of uranium too high and the empty ones too low, so the real gap may be much wider than r²SCAN's.", "r²SCAN+rVV10 can choose the wrong magnetic order, or give one to a crystal that really has none."], "caution": "The crystal's structure or ground state is in some doubt; see the notes after the results.", "values": {"is_altermagnet": false, "largest_spin_moment_within_a_sphere_μB": 1.9}, "structure": {"cell": {"a": 6.794, "c": 6.157}, "sites": [["U", "1a", 0, 0, 0], ["Zr", "2c", "1/3", "2/3", 0], ["Se", "6k", 0.3464, 0, 0.2503]], "relaxed_in": "r²SCAN+rVV10", "starting_structure": "a calculated one from the Alexandria database"}, "ground_state": {"method": "r²SCAN+rVV10", "program": "dft", "energy_above_hull_meV_per_atom": 35, "magnetic_order": "antiferromagnetic"}, "notes_on_the_results": {"notes": ["In the calculated order, spins are parallel out to 6.16 Å, and opposed in 2/3 of the U–U pairs at 6.79 Å and in 2/3 at 9.17 Å. The real crystal's pattern can be another.", "It isn't an altermagnet, since a translation takes one spin's atoms to the other's, which makes the two spins' bands the same at every k-point. None of the orders that were searched is one.", "The remaining notes are on the crystal's structure and ground state.", "A distortion to a lower symmetry strains the crystal by up to 0.4% and shifts atoms by up to 0.03 Å, which is averaged out in the structure that is given.", "The ground state's band edges weren't searched for again with spin–orbit coupling, so its gap with that may be too wide."]}}